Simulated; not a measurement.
{"material": "amorphous Si₀.₆Ge₀.₄O₂ on monolayer MoS₂", "family": "amorphous insulators on monolayer channels", "design": {"channel": "MoS2", "host": "Si", "guest": "Ge", "share": 0.4, "nitrogen": 0}, "what": "one periodic stack of amorphous Si₀.₆Ge₀.₄O₂ and monolayer MoS₂, with two interfaces", "formula": "Mo12Ge17H8O88S24Si25", "method": "A stack is periodic, with one perfect trigonal prismatic sheet of 12 formula units between the two faces of a film of the insulator. The film was melted and quenched alone by the learned potential PET-MAD, with every mass set to 25 u, and four hydrogens on each face, which extra anions balance (two H₂O in an oxide). Restraints kept it within 21 Å, the anions apart, and each hydrogen on an anion near its face. That potential, with D3's dispersion, laid the sheet on the film and set the stack's height. Then r²SCAN+rVV10 relaxed its atoms for up to about eight steps at Γ, and r²SCAN at one other k-point lined up the sheet and the film's middle by the potentials at their atoms. The insulator's edges are medians over 6 cells of the glass alone, which PET-MAD quenched and r²SCAN relaxed. They are from PBE0 with 1/ε∞ of exact exchange, in one snapshot of PET-MAD's zero-point and 300 K vibrations. The sheet is cut from the 2H crystal, as r²SCAN+rVV10 relaxes that. Its edges are the free sheet's in HSE06, each moved as spin–orbit coupling moves r²SCAN's. The code is our DFT code, but for the crystal, the spin–orbit shifts and the glass's ε∞, which are VASP's.", "check_against_measurements": {"summary": "This method failed its check, against 20 barriers for holes by photoemission on MoS₂ and WS₂ of one or more layers. A change of insulator was 1.31 eV off (root mean square), where 0.5 was allowed and predicting no change gives 1.28. The values were 1.0 eV off, and the worst, one each of TiO₂ and ZnO, 2.5 eV. Three changes of channel on silica were 0.95 eV off, against 0.57. Six conduction edges by internal photoemission were from 0.4 eV too low to 1.4 eV too high. These figures are from before hydrogen was tethered to the anions in the melt. The channel's gap, which the barrier for electrons subtracts, is unchecked, as are the density, the permittivity and the bonds.", "properties": {}}, "caveats": ["The barriers rest on the dipoles of the film's faces, which the potential and the assumed amount of hydrogen set, and the standard errors leave that out. The potential feels no long-range field, and nothing keeps a film unpolarised. So a stack's barriers are for the film's middle, between faces whose own can differ by 2 eV. An insulator that is grown on a sheet may meet it quite differently, and its screening of the sheet's gap isn't included.", "A stack has a gap if r²SCAN gives it over 0.3 eV at its one k-point. The others are averaged in, and the mean is unsound if they are the majority.", "By our own rule, a cell is partly crystallised if its cations' strongest Bragg peak is over half a perfect crystal's. Glassy ones have 0.15 to 0.4 of it, and some lie between.", "The hybrid's gaps of these glasses can miss those of real films by about 2 eV either way. Silica's is 9.9 eV against a measured 8.9 (Afanas'ev and Stesmans, 2000).", "The quick quench leaves defects in some films, such as molecules of water, or silicon with under four anions."], "against_photoemission": "This very pair wasn't compared. In the check's SiO₂ on monolayer MoS₂, the insulator's conduction edge over the channel's valence edge is 1.41 eV above one group's measured value. In the check's SiO₂ on multilayer MoS₂, the insulator's conduction edge over the channel's valence edge is 0.97 eV above one group's measured value. This design may miss by another amount.", "this_stack": {"electron_barrier_ev": 3.984, "hole_barrier_ev": 2.469, "r2scan_gap_at_one_k_point_ev": 0.036}, "mean_of_all_stacks": {"electron_barrier_ev": 2.723, "hole_barrier_ev": 3.731, "percent_with_a_gap": 62.5}, "partly_crystallised": false, "strongest_bragg_peak_of_the_cations": 0.257, "closest_pair_across_without_hydrogen": {"atoms": "S–O", "angstrom": 2.86}, "hydrogens_on_no_anion": 0, "oxygens_with_two_or_more_hydrogens": 0, "silicons_with_under_four_anions": 0, "quench_ps": 14.4, "structure_from_learned_potential": {"lattice_angstrom": [[11.0, 0.0, 0.0], [-5.5, 9.526, 0.0], [0.0, 0.0, 27.696]], "sites_fractional": [["Mo", 0.1351, 0.6406, 0.0512], ["S", 0.8023, 0.3072, 0.9949], ["S", 0.8013, 0.308, 0.1069], ["Mo", 0.3027, 0.9747, 0.0508], ["S", 0.9707, 0.6423, 0.9951], ["S", 0.9668, 0.64, 0.1064], ["Mo", 0.1357, 0.1415, 0.0508], ["S", 0.8027, 0.808, 0.9943], ["S", 0.8021, 0.808, 0.1065], ["Mo", 0.3013, 0.4733, 0.0508], ["S", 0.97, 0.1425, 0.9947], ["S", 0.9689, 0.1404, 0.1071], ["Mo", 0.4689, 0.807, 0.0504], ["S", 0.1334, 0.4737, 0.9956], ["S", 0.1354, 0.4743, 0.1076], ["Mo", 0.4685, 0.3071, 0.0506], ["S", 0.1364, 0.9754, 0.9946], ["S", 0.1359, 0.9751, 0.1068], ["Mo", 0.6355, 0.6405, 0.0503], ["S", 0.302, 0.3074, 0.9945], ["S", 0.3022, 0.3076, 0.1069], ["Mo", 0.8028, 0.9749, 0.0504], ["S", 0.4679, 0.6393, 0.9947], ["S", 0.4688, 0.6404, 0.1062], ["Mo", 0.6346, 0.1406, 0.0507], ["S", 0.3018, 0.8071, 0.9946], ["S", 0.3025, 0.8075, 0.1065], ["Mo", 0.8016, 0.4741, 0.0503], ["S", 0.4684, 0.1407, 0.9945], ["S", 0.4689, 0.1414, 0.107], ["Mo", 0.9693, 0.8081, 0.0507], ["S", 0.6347, 0.4736, 0.9942], ["S", 0.6354, 0.4748, 0.1066], ["Mo", 0.9686, 0.307, 0.0514], ["S", 0.6352, 0.9744, 0.9945], ["S", 0.6356, 0.9742, 0.1066], ["O", 0.7703, 0.4161, 0.8102], ["Ge", 0.8327, 0.5641, 0.7745], ["O", 0.419, 0.4988, 0.8283], ["O", 0.1985, 0.5721, 0.4785], ["Ge", 0.2042, 0.7946, 0.2435], ["O", 0.8254, 0.0057, 0.6667], ["Si", 0.561, 0.4074, 0.7177], ["O", 0.5922, 0.4983, 0.238], ["O", 0.3522, 0.2072, 0.3408], ["O", 0.9246, 0.171, 0.8063], ["O", 0.9117, 0.4321, 0.4989], ["O", 0.7939, 0.0626, 0.5777], ["O", 0.4463, 0.1123, 0.7813], ["O", 0.0192, 0.7477, 0.5658], ["Ge", 0.7947, 0.4148, 0.3168], ["Ge", 0.8778, 0.6083, 0.4038], ["Ge", 0.9364, 0.1822, 0.6817], ["O", 0.8437, 0.5499, 0.9015], ["Si", 0.4601, 0.0099, 0.743], ["O", 0.8863, 0.3135, 0.8812], ["O", 0.2573, 0.6689, 0.2544], ["O", 0.2001, 0.2662, 0.8037], ["O", 0.166, 0.2576, 0.3867], ["O", 0.8554, 0.0549, 0.2831], ["O", 0.4779, 0.0545, 0.3382], ["Ge", 0.2887, 0.134, 0.5765], ["Ge", 0.4977, 0.1446, 0.8437], ["O", 0.6079, 0.3168, 0.3049], ["O", 0.3745, 0.9014, 0.2147], ["O", 0.6546, 0.4147, 0.4993], ["Si", 0.0378, 0.4977, 0.4605], ["O", 0.8933, 0.6316, 0.6551], ["Si", 0.9828, 0.8734, 0.5549], ["O", 0.9003, 0.8428, 0.5038], ["Si", 0.7802, 0.9369, 0.6129], ["O", 0.2586, 0.8832, 0.3909], ["Si", 0.4776, 0.8107, 0.5887], ["O", 0.7822, 0.6742, 0.4301], ["O", 0.3896, 0.9665, 0.8673], ["Si", 0.4108, 0.9139, 0.3713], ["Ge", 0.2961, 0.5297, 0.5185], ["O", 0.0769, 0.5374, 0.6121], ["O", 0.4037, 0.859, 0.77], ["O", 0.4025, 0.2441, 0.8485], ["O", 0.882, 0.8778, 0.5971], ["Si", 0.1899, 0.1637, 0.3468], ["Si", 0.7634, 0.3809, 0.5267], ["O", 0.3916, 0.6827, 0.5522], ["Ge", 0.5152, 0.4398, 0.524], ["O", 0.616, 0.8137, 0.6117], ["Si", 0.0109, 0.7138, 0.6963], ["O", 0.0225, 0.6213, 0.4339], ["O", 0.4125, 0.2412, 0.5344], ["O", 0.9792, 0.5966, 0.7388], ["O", 0.4918, 0.4491, 0.6749], ["O", 0.2301, 0.462, 0.9015], ["O", 0.5303, 0.9571, 0.5594], ["Si", 0.3877, 0.4119, 0.6295], ["O", 0.2521, 0.6655, 0.8395], ["O", 0.3846, 0.8179, 0.633], ["O", 0.0595, 0.7377, 0.2059], ["O", 0.0481, 0.1812, 0.7258], ["O", 0.4458, 0.3486, 0.7602], ["O", 0.3966, 0.1327, 0.2558], ["O", 0.5839, 0.9135, 0.2739], ["O", 0.8035, 0.4586, 0.5788], ["O", 0.5002, 0.7302, 0.887], ["O", 0.6475, 0.1134, 0.8262], ["O", 0.5011, 0.6905, 0.2134], ["Si", 0.0484, 0.1529, 0.7832], ["Si", 0.7179, 0.9143, 0.3004], ["O", 0.6977, 0.2151, 0.5345], ["O", 0.7702, 0.443, 0.3791], ["O", 0.4873, 0.482, 0.5833], ["Ge", 0.1235, 0.8627, 0.3523], ["O", 0.0215, 0.9979, 0.7974], ["Si", 0.1364, 0.4278, 0.6104], ["Si", 0.9963, 0.206, 0.2866], ["Si", 0.3684, 0.3354, 0.811], ["O", 0.1306, 0.185, 0.2953], ["Si", 0.6088, 0.8411, 0.407], ["O", 0.3103, 0.002, 0.605], ["Ge", 0.5661, 0.6285, 0.2608], ["O", 0.5194, 0.9237, 0.4128], ["O", 0.8903, 0.7179, 0.8097], ["O", 0.6128, 0.0666, 0.7195], ["O", 0.6174, 0.3036, 0.6987], ["Si", 0.7509, 0.7433, 0.4775], ["Si", 0.4584, 0.1742, 0.31], ["O", 0.0958, 0.0017, 0.3636], ["O", 0.9621, 0.712, 0.3521], ["O", 0.698, 0.5485, 0.738], ["O", 0.4366, 0.5791, 0.3055], ["Si", 0.0245, 0.8575, 0.7849], ["Si", 0.6808, 0.2031, 0.6844], ["Si", 0.0999, 0.359, 0.3786], ["O", 0.65, 0.1562, 0.628], ["O", 0.227, 0.5131, 0.3647], ["O", 0.7907, 0.0199, 0.8929], ["Ge", 0.7776, 0.3876, 0.8726], ["O", 0.1608, 0.8568, 0.8055], ["O", 0.0076, 0.8394, 0.7263], ["Si", 0.6689, 0.1013, 0.575], ["O", 0.0279, 0.2747, 0.6312], ["Si", 0.3061, 0.9034, 0.6485], ["O", 0.0088, 0.2882, 0.2367], ["O", 0.1821, 0.8787, 0.2923], ["O", 0.6113, 0.2618, 0.8921], ["O", 0.38, 0.4519, 0.4897], ["O", 0.7054, 0.9106, 0.3585], ["O", 0.7217, 0.7749, 0.2814], ["O", 0.2864, 0.4806, 0.6384], ["O", 0.3788, 0.7759, 0.3389], ["O", 0.2879, 0.2418, 0.6235], ["Ge", 0.4387, 0.794, 0.2398], ["Si", 0.3826, 0.6322, 0.3514], ["Ge", 0.35, 0.5869, 0.8604], ["O", 0.637, 0.6333, 0.5131], ["O", 0.0153, 0.3718, 0.4234], ["O", 0.3638, 0.9973, 0.6969], ["Ge", 0.8047, 0.1472, 0.8511], ["O", 0.1527, 0.778, 0.6654], ["O", 0.6986, 0.8476, 0.453], ["Ge", 0.9567, 0.5967, 0.602], ["O", 0.9898, 0.2942, 0.3332], ["O", 0.1629, 0.4023, 0.5546], ["O", 0.1226, 0.0258, 0.5505], ["O", 0.495, 0.6765, 0.3949], ["O", 0.8475, 0.2736, 0.6961], ["Ge", 0.3037, 0.8385, 0.8218], ["H", 0.5829, 0.4272, 0.2614], ["H", 0.4184, 0.0716, 0.2371], ["H", 0.9923, 0.7589, 0.2203], ["H", 0.0807, 0.3857, 0.2358], ["H", 0.4773, 0.8015, 0.8958], ["H", 0.8676, 0.6234, 0.8777], ["H", 0.1341, 0.4313, 0.8922], ["H", 0.7244, 0.9263, 0.8819]]}, "structure_after_r2scan": {"lattice_angstrom": [[11.0, 0.0, 0.0], [-5.5, 9.526, 0.0], [0.0, 0.0, 27.696]], "sites_fractional": [["Mo", 0.0974, 0.5544, 0.0531], ["S", 0.7638, 0.221, 0.9966], ["S", 0.7624, 0.2211, 0.1091], ["Mo", 0.2637, 0.8882, 0.0523], ["S", 0.9317, 0.5541, 0.9972], ["S", 0.9293, 0.5537, 0.1089], ["Mo", 0.0977, 0.0552, 0.0523], ["S", 0.764, 0.7218, 0.9965], ["S", 0.7634, 0.7208, 0.109], ["Mo", 0.2626, 0.3878, 0.0522], ["S", 0.93, 0.0545, 0.997], ["S", 0.9308, 0.0541, 0.1092], ["Mo", 0.4303, 0.7204, 0.0526], ["S", 0.0944, 0.3864, 0.9972], ["S", 0.097, 0.3874, 0.1093], ["Mo", 0.4303, 0.2213, 0.0518], ["S", 0.0967, 0.8875, 0.996], ["S", 0.0974, 0.8888, 0.1081], ["Mo", 0.5971, 0.5548, 0.0525], ["S", 0.2632, 0.2217, 0.9957], ["S", 0.2643, 0.2216, 0.1083], ["Mo", 0.7634, 0.8881, 0.0529], ["S", 0.4299, 0.5543, 0.9963], ["S", 0.4296, 0.5534, 0.1085], ["Mo", 0.597, 0.055, 0.0524], ["S", 0.2637, 0.7206, 0.9964], ["S", 0.2642, 0.7217, 0.1088], ["Mo", 0.7628, 0.3877, 0.0525], ["S", 0.4304, 0.0545, 0.9957], ["S", 0.4302, 0.0557, 0.1081], ["Mo", 0.9302, 0.7204, 0.0526], ["S", 0.5972, 0.3889, 0.9962], ["S", 0.5961, 0.3874, 0.1086], ["Mo", 0.9293, 0.2201, 0.0532], ["S", 0.5973, 0.8879, 0.9967], ["S", 0.5964, 0.8884, 0.1088], ["O", 0.7752, 0.4382, 0.8124], ["Ge", 0.8395, 0.5855, 0.7759], ["O", 0.4217, 0.5179, 0.8336], ["O", 0.2041, 0.596, 0.4808], ["Ge", 0.2127, 0.8004, 0.2404], ["O", 0.8365, 0.0292, 0.6686], ["Si", 0.5686, 0.4307, 0.7198], ["O", 0.6089, 0.5197, 0.232], ["O", 0.3795, 0.2404, 0.3332], ["O", 0.9369, 0.1973, 0.8141], ["O", 0.9137, 0.4533, 0.4924], ["O", 0.803, 0.0865, 0.5801], ["O", 0.4566, 0.1363, 0.7822], ["O", 0.0293, 0.7731, 0.5675], ["Ge", 0.8187, 0.4452, 0.3116], ["Ge", 0.8963, 0.6339, 0.3998], ["Ge", 0.9433, 0.2054, 0.6844], ["O", 0.8318, 0.5771, 0.9034], ["Si", 0.4647, 0.0319, 0.7433], ["O", 0.8924, 0.3476, 0.886], ["O", 0.2718, 0.6802, 0.2521], ["O", 0.2076, 0.2844, 0.8065], ["O", 0.1961, 0.2917, 0.3812], ["O", 0.8765, 0.0744, 0.2802], ["O", 0.4975, 0.0792, 0.3326], ["Ge", 0.2907, 0.1552, 0.5775], ["Ge", 0.5048, 0.1656, 0.8448], ["O", 0.6347, 0.3397, 0.2974], ["O", 0.3819, 0.9114, 0.211], ["O", 0.6565, 0.4307, 0.5019], ["Si", 0.0491, 0.5183, 0.4576], ["O", 0.8985, 0.6501, 0.6562], ["Si", 0.9872, 0.894, 0.5563], ["O", 0.9053, 0.8598, 0.5048], ["Si", 0.7874, 0.9596, 0.6151], ["O", 0.2774, 0.9069, 0.3848], ["Si", 0.4848, 0.8361, 0.5908], ["O", 0.7975, 0.6885, 0.4305], ["O", 0.3968, 0.9882, 0.868], ["Si", 0.4303, 0.939, 0.3656], ["Ge", 0.2999, 0.5546, 0.5213], ["O", 0.0888, 0.5631, 0.6142], ["O", 0.4074, 0.881, 0.7703], ["O", 0.4116, 0.2659, 0.8503], ["O", 0.8842, 0.8957, 0.598], ["Si", 0.2175, 0.1973, 0.3406], ["Si", 0.7753, 0.4034, 0.5258], ["O", 0.4002, 0.7072, 0.5542], ["Ge", 0.5197, 0.4602, 0.5252], ["O", 0.6223, 0.8385, 0.6143], ["Si", 0.0151, 0.7347, 0.6977], ["O", 0.0412, 0.6414, 0.4277], ["O", 0.4075, 0.2626, 0.5329], ["O", 0.9858, 0.6178, 0.7402], ["O", 0.4987, 0.4704, 0.6766], ["O", 0.2263, 0.4856, 0.9053], ["O", 0.5395, 0.982, 0.561], ["Si", 0.3986, 0.4364, 0.6306], ["O", 0.2598, 0.6885, 0.8409], ["O", 0.3901, 0.8431, 0.6344], ["O", 0.0653, 0.7302, 0.2032], ["O", 0.049, 0.2039, 0.7304], ["O", 0.4553, 0.3755, 0.763], ["O", 0.4195, 0.1553, 0.2496], ["O", 0.6043, 0.9353, 0.2677], ["O", 0.8219, 0.4847, 0.5769], ["O", 0.4991, 0.7436, 0.8944], ["O", 0.6589, 0.1414, 0.8288], ["O", 0.5149, 0.7084, 0.2086], ["Si", 0.0535, 0.1742, 0.7873], ["Si", 0.7357, 0.9337, 0.2955], ["O", 0.7119, 0.2385, 0.5349], ["O", 0.7872, 0.4717, 0.3732], ["O", 0.5018, 0.5048, 0.5848], ["Ge", 0.1428, 0.8904, 0.3469], ["O", 0.0226, 0.0169, 0.8001], ["Si", 0.1461, 0.4517, 0.613], ["Si", 0.0124, 0.2293, 0.2838], ["Si", 0.3757, 0.3583, 0.8136], ["O", 0.1536, 0.2187, 0.2901], ["Si", 0.6233, 0.8605, 0.402], ["O", 0.3169, 0.0266, 0.6056], ["Ge", 0.5817, 0.6482, 0.2559], ["O", 0.5375, 0.9467, 0.4075], ["O", 0.8952, 0.7379, 0.8117], ["O", 0.6165, 0.0862, 0.7192], ["O", 0.6235, 0.3256, 0.7009], ["Si", 0.7622, 0.7629, 0.4749], ["Si", 0.4824, 0.2001, 0.3036], ["O", 0.1236, 0.035, 0.357], ["O", 0.9768, 0.7454, 0.3499], ["O", 0.7063, 0.5724, 0.7393], ["O", 0.4536, 0.6009, 0.3012], ["Si", 0.0284, 0.8782, 0.7869], ["Si", 0.6871, 0.2262, 0.6856], ["Si", 0.1195, 0.3845, 0.3751], ["O", 0.6585, 0.1837, 0.6287], ["O", 0.2389, 0.541, 0.3589], ["O", 0.7916, 0.0561, 0.9016], ["Ge", 0.7788, 0.4158, 0.8752], ["O", 0.166, 0.8791, 0.8071], ["O", 0.0104, 0.859, 0.7282], ["Si", 0.6788, 0.126, 0.5765], ["O", 0.0404, 0.2998, 0.6351], ["Si", 0.3104, 0.9276, 0.6495], ["O", 0.0161, 0.3112, 0.2347], ["O", 0.1931, 0.8952, 0.2863], ["O", 0.6158, 0.28, 0.8947], ["O", 0.3866, 0.4782, 0.492], ["O", 0.7202, 0.9263, 0.3536], ["O", 0.7385, 0.794, 0.2761], ["O", 0.2992, 0.5072, 0.6387], ["O", 0.4007, 0.8023, 0.3326], ["O", 0.2959, 0.2668, 0.6238], ["Ge", 0.4528, 0.8104, 0.2368], ["Si", 0.3975, 0.6552, 0.3463], ["Ge", 0.3514, 0.607, 0.8646], ["O", 0.6416, 0.6515, 0.5097], ["O", 0.0387, 0.395, 0.4217], ["O", 0.367, 0.0214, 0.6979], ["Ge", 0.8145, 0.1797, 0.8566], ["O", 0.1562, 0.8023, 0.666], ["O", 0.7119, 0.8652, 0.4486], ["Ge", 0.9688, 0.6221, 0.6034], ["O", 0.0037, 0.3132, 0.3314], ["O", 0.1686, 0.4238, 0.5567], ["O", 0.1244, 0.0489, 0.5522], ["O", 0.5061, 0.6963, 0.3909], ["O", 0.8532, 0.2956, 0.6979], ["Ge", 0.3093, 0.8603, 0.8225], ["H", 0.6061, 0.4503, 0.2549], ["H", 0.4283, 0.0826, 0.2328], ["H", 0.9965, 0.752, 0.2159], ["H", 0.085, 0.4098, 0.2337], ["H", 0.4874, 0.825, 0.8969], ["H", 0.8551, 0.6489, 0.8788], ["H", 0.1316, 0.4591, 0.8954], ["H", 0.7494, 0.9624, 0.8881]]}, "definitions": "The barrier for holes is the channel's valence edge less the insulator's, and that for electrons is the insulator's conduction edge less the channel's. By our own rule, the glass's valence edge passes over one filled level for every 20 anions, which in oxides usually puts it 0.2 to 0.7 eV under the highest, and with nitrogen can put it further. Its conduction edge passes over up to as many empty levels that are spread over fewer than ten atoms.", "run_times": ["r²SCAN and HSE06 on the channel in our DFT code, 2 runs (3 to 12 atoms): 8 to 30 s each on 16 vCPUs (AMD EPYC, Intel Xeon).", "melt, quench and vibrations of the glass with PET-MAD, 6 runs (114 atoms): 1,279 to 2,424 s each on 4 vCPUs (AMD EPYC, Intel Xeon).", "r²SCAN relaxation of the glass in our DFT code, 6 runs (114 atoms): 92 to 279 s each on 16 vCPUs (AMD EPYC, Intel Xeon).", "levels of the glass in our DFT code, once with HSE06 and twice with dielectric-dependent PBE0, 6 runs (114 atoms): 265 to 495 s each on 16 vCPUs (AMD EPYC, Intel Xeon).", "melt and quench of the film with PET-MAD, 16 runs (138 atoms): 881 to 2,428 s each on 4 vCPUs (AMD EPYC, Intel Xeon).", "relaxation of the sheet on the film with PET-MAD and D3, 16 runs (174 atoms): 375 to 649 s each on 4 vCPUs (AMD EPYC, Intel Xeon).", "r²SCAN+rVV10 relaxation of the stack in our DFT code, 16 runs (174 atoms): 62 to 186 s each on 16 vCPUs (AMD EPYC, Intel Xeon)."]}